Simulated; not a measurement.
{"formula": "KTa3O6(TeO3)2", "space_group": "Pbcm", "property": "orbital make-up of the electronic states", "method": {"name": "r²SCAN, with Löwdin's projections of the states", "program": "our DFT code", "known_error": "In our tests on 61 crystals, our DFT code and VASP agreed within 0.05 eV on a centre and 1 point on a share nine times in ten, but another choice of orbitals often changes a share by 10 to 60% of itself, and typically moves a centre by 0.1 eV, or by 0.3 for an early metal's d and 0.7 for a metal's p."}, "notes": ["Our DFT code projects the states on free atoms' orbitals, made orthogonal by Löwdin's method, and our own script averages over energy, so counts and shares are approximate.", "A shell's centre is the mean energy of the middle 80% of its filled states, over all its element's atoms, and its marks are the means around their 10% and 90% points. Its count includes its share of the bonds, so a formally empty shell has one too.", "What a shell has below the lowest energy that is counted, as in the 2s bands of N, O and F, is left out, so its count can be short.", "Energies are from the valence-band top, and states are counted down to −12 eV, or −17 for K 3p and Te 5s. A shell may have gaps between its marks, so its centre is a mean and needn't be a level. Weight in a distant band can pull a mark far out, and the centre too.", "The shares of the highest filled and the lowest empty state are means over any states that are degenerate with them. Those within 0.3 eV can differ, since a flatter band nearby can outweigh that state.", "The rest of the states lies in shells that aren't named, such as most elements' outer s, or in no orbital, as between the atoms. Most metals' empty p shells aren't projected on, so their neighbours' counts and shares take in part of that weight.", "These states are calculated without spin–orbit coupling, which would split Ta 5d and Te 5p.", "The remaining notes are on the crystal's structure and ground state.", "In a wide-gap oxide of Ti, V, Nb, Ta, Mo or W, the gap in r²SCAN is typically 0 to 15% below the measured edge of absorption, by our tests."], "structure": {"cell": {"a": 3.942, "b": 15.01, "c": 17.519}, "sites": [["K", "4d", 0.2217, 0.0717, 0.25], ["Ta", "4d", 0.2549, 0.794, 0.25], ["Ta", "8e", 0.2518, 0.65, 0.0695], ["Te", "8e", 0.3779, 0.0861, 0.5976], ["O", "4c", 0.7082, 0.25, 0], ["O", "4d", 0.2171, 0.3017, 0.25], ["O", "8e", 0.2181, 0.1451, 0.0673], ["O", "8e", 0.283, 0.5668, 0.5234], ["O", "8e", 0.2886, 0.6033, 0.6737], ["O", "8e", 0.2887, 0.7077, 0.1682], ["O", "8e", 0.297, 0.5314, 0.1295]], "relaxed_in": "r²SCAN", "starting_structure": "a calculated one from the Materials Project"}, "values": {"filled_shells": {"K 3p": {"electrons_per_atom": 6.0, "centre_eV": -11.62, "lower_mark_eV": -11.7, "upper_mark_eV": -11.6}, "Ta 5d": {"electrons_per_atom": 2.3, "centre_eV": -3.74, "lower_mark_eV": -5.5, "upper_mark_eV": -1.8}, "Te 5s": {"electrons_per_atom": 1.4, "centre_eV": -7.8, "lower_mark_eV": -9.8, "upper_mark_eV": -0.7}, "Te 5p": {"electrons_per_atom": 1.8, "centre_eV": -4.18, "lower_mark_eV": -5.6, "upper_mark_eV": -1.0}, "O 2p": {"electrons_per_atom": 4.9, "centre_eV": -2.48, "lower_mark_eV": -5.2, "upper_mark_eV": -0.6}}, "shares_within_0.3_eV_of_the_valence_band_top_percent": {"O 2p": 89, "Te 5p": 4, "Te 5s": 4, "Ta 5d": 1, "the rest": 2}, "shares_within_0.3_eV_of_the_conduction_band_bottom_percent": {"Ta 5d": 74, "Te 5p": 12, "O 2p": 7, "the rest": 5}, "shares_of_the_highest_filled_state_percent": {"O 2p": 91, "Te 5s": 4, "Te 5p": 3, "the rest": 2}, "shares_of_the_lowest_empty_state_percent": {"Ta 5d": 72, "Te 5p": 16, "O 2p": 6, "the rest": 5}}, "ground_state": {"method": "r²SCAN", "program": "our DFT code", "energy_above_hull_meV_per_atom": 0, "magnetic_order": "none"}, "notes_on_the_results": {"notes": ["The highest energy at which K 3p holds most of the states is −11.56 eV, and the next band begins 1.60 eV above that."]}, "run_times": {"this_property": ["Our DFT code, r²SCAN single point with density of states (72 atoms, 63 k-points, 224-point k-mesh for the density of states): 5.2 min on 16 vCPUs (AMD EPYC)."]}}